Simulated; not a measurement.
{"formula": "Ba2ZrS4", "space_group": "I4/mmm", "property": "relaxed structure and ground state", "method": {"name": "HSEsol", "program": "dft", "in_general": "The crystal is relaxed with density functional theory in a plane-wave PAW code, using HSEsol, a hybrid of PBEsol with a quarter of exact exchange at short range, with spin. DFT starts from a learned potential's guess (PET-MAD or PET-OMat) where that lies near the starting structure, and from the starting structure too where the guess goes far. A few collinear magnetic orders are tried wherever a moment survives, and the relaxation keeps the starting symmetry unless such an order lowers it. All this is at 0 K, for perfectly ordered crystals, without zero-point energy, spin–orbit coupling, a Hubbard U or long-range dispersion forces. Here r²SCAN relaxes each crystal first and searches its magnetic orders. HSEsol then relaxes it again on a coarser k-mesh, and its energy is corrected to the usual mesh by the change that r²SCAN shows between the two. In HSE06, where we tested it, that leaves an error of about 2 meV per atom in an insulator, and up to 20 in a metal. Where both functionals give a crystal no moments and a gap of over 0.15 eV, and r²SCAN shows that the coarser mesh displaces its structure, that is corrected in the same way.", "caveats": ["HSEsol keeps HSE06's screening length, which HSE06's authors chose partly by its agreement with 13 solids' measured band gaps, and this crystal may have been among them."]}, "values": {"volume_Å3_per_atom": 27.05, "density_g_per_cm3": 4.33, "formation_energy_eV_per_atom": -2.163, "band_gap_eV": 1.25, "least_direct_gap_eV": 1.41, "magnetic_order": "none"}, "structure": {"cell": {"a": 4.927, "c": 15.602}, "sites": [["Ba", "4e", 0, 0, 0.3585], ["Zr", "2a", 0, 0, 0], ["S", "4c", 0, 0.5, 0], ["S", "4e", 0, 0, 0.1634]], "relaxed_in": "HSEsol", "starting_structure": "a calculated one from the Materials Project", "before_relaxation": {"space_group": "I4/mmm", "cell": {"a": 4.989, "c": 15.881}, "sites": [["Ba", "4e", 0, 0, 0.3582], ["Zr", "2a", 0, 0, 0], ["S", "4c", 0, 0.5, 0], ["S", "4e", 0, 0, 0.1627]]}}, "notes_on_the_results": {"notes": ["Relaxed Ba₂ZrS₄: space group I4/mmm, 7 atoms in the primitive cell, 27.05 Å³ per atom, 4.33 g/cm³", "Neighbours: Ba has 9 S (1 at 3.04, 4 at 3.31 and 4 at 3.50 Å). Zr has 6 S (4 at 2.46 and 2 at 2.55 Å) [ZrS₆ octahedron]. S1 has 2 Zr at 2.46 Å (180° apart) and 4 Ba at 3.31 Å. S2 has 1 Zr at 2.55 Å and 5 Ba (1 at 3.04 and 4 at 3.50 Å).", "Formation energy: −2.163 eV per atom, from bcc Ba (space group Im-3m), ω-Zr (space group P6/mmm; HSEsol puts this form 12 meV per atom lower than hcp Zr) and orthorhombic S₈ (space group Fddd).", "Magnetism: no moments.", "r²SCAN had relaxed the crystal to 28.05 Å³ per atom.", "Band gap (HSEsol): 1.25 eV, indirect, from the zone-boundary point k = (0.5, 0.5, 0) to Γ. The least direct gap is 1.41 eV, at Γ. On this structure r²SCAN's gap is 0.88 eV, and its least direct gap is 1.01 eV. Here k is in the reciprocal axes of the conventional cell."]}, "run_times": {"this_calculation": ["r²SCAN single point, 5 runs (7 atoms): from 5 s (75 k-points, spin-polarised) to 10 s (256 k-points) on 4 vCPUs, summing to 32 s.", "r²SCAN relaxation (7 atoms, 100 k-points, 5 steps): 7 s on 4 vCPUs (AMD EPYC).", "HSEsol relaxation (7 atoms, 75 k-points, 5 steps): 76 s on 16 vCPUs (AMD EPYC).", "r²SCAN single point with band energies, 2 runs (7 atoms, 147 k-points): 6 s (bands at 7 k-points) and 12 s (bands at 65 k-points) on 4 vCPUs (Intel Xeon).", "HSEsol single point with band energies (7 atoms, 72 k-points, bands at 1 k-point): 36 s on 16 vCPUs (Intel Xeon).", "Together these used 34 vCPU-minutes."]}}